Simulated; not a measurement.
{"formula": "RhPtAu2Bi6", "space_group": "P2_1/c", "property": "plasma frequency and Fermi velocity", "method": {"name": "r²SCAN+rVV10", "program": "The DFT code and BoltzTraP2 26.3.1", "known_error": "In our tests on 28 metals, its plasma frequencies missed the measured ones by 13% in the median and were mostly too high, most of all in the magnets Fe and FeSn, at 1.7 and 2.6 times the measured."}, "notes": ["BoltzTraP2 interpolated the bands from 6426 irreducible k-points. The sums over the Fermi surface are at 300 K, without spin–orbit coupling. The plasma frequency is Drude's, unscreened. All electrons are taken to have one mean free path λ, which isn't calculated. Correlations that make electrons heavier are left out."], "structure": {"cell": {"a": 7.374, "b": 6.849, "c": 12.09, "beta": 125.3}, "sites": [["Rh", "2a", 0, 0, 0], ["Pt", "2d", 0.5, 0, 0.5], ["Au", "4e", 0.1623, 0.1691, 0.701], ["Bi", "4e", 0.1004, 0.1724, 0.416], ["Bi", "4e", 0.2637, 0.6439, 0.4175], ["Bi", "4e", 0.4243, 0.5147, 0.7471]], "relaxed_in": "r²SCAN+rVV10", "starting_structure": "a calculated one from the Alexandria database"}, "values": {"plasma_frequency_eV": 3.44, "rms_fermi_velocity_1e5_m_per_s": 4.8, "resistivity_times_mean_free_path_1e-16_ohm_m2": 21.4, "lowest_plasma_frequency_eV": 3.21, "highest_plasma_frequency_eV": 3.73, "resistivity_times_mean_free_path_along_best_axis_1e-16_ohm_m2": 18.8, "resistivity_times_mean_free_path_along_worst_axis_1e-16_ohm_m2": 23.5}, "ground_state": {"method": "r²SCAN+rVV10", "program": "dft", "energy_above_hull_meV_per_atom": 82, "magnetic_order": "none"}, "notes_on_the_results": {"notes": ["The plasma frequency is 3.73 eV at 9° from the normal to the bc plane, 3.35 at 9° from c and 3.21 along b, with a root mean square of 3.44. On their own k-mesh, these sums have 0.49 states per eV and atom at the Fermi level.", "The resistivity times λ is 18.8 × 10⁻¹⁶ Ω m² at 5° from the normal to the bc plane, 22.4 at 5° from c and 23.5 along b, with a harmonic mean of 21.4."]}, "run_times": {"this_property": ["r²SCAN+rVV10 single point with band energies, 22 runs (20 atoms, 96 k-points): from 30 s (bands at 48 k-points) to 7.2 min (bands at 714 k-points) on 16 vCPUs, summing to 47 min.", "BoltzTraP2, band interpolation and Boltzmann transport, 5 runs (20 atoms, 10 bands): from 2 s (48 irreducible k-points) to 25 s (2,350 irreducible k-points) on 4 vCPUs (Intel Xeon), summing to 39 s.", "BoltzTraP2, band interpolation and Boltzmann transport (20 atoms, 10 bands, 6,426 irreducible k-points): 2.1 min on 32 vCPUs (AMD EPYC).", "Together these used 14 vCPU-hours."]}}